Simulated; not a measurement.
{"formula": "Rb2Mn2C12O12·2H2O", "space_group": "P2_1/c", "property": "magnetic ordering temperature, exchange couplings and magnons", "method": {"name": "r²SCAN+rVV10 fit to collinear orders' energies, with a classical Monte Carlo", "program": "The DFT code and UppASD 6.0.2", "known_error": "On insulators in our tests, it came within a quarter of the measured ordering temperature for 8 of 17, and was mostly too high."}, "notes": ["The couplings are from the energies of collinear orders, with the relaxed crystal held. 21 runs were made, in cells of up to 136 atoms. The k-meshes have 8 to 16 points.", "The magnons are from linear spin-wave theory without anisotropy.", "The Curie–Weiss temperature is much rougher than an ordering temperature, and can have the wrong sign where couplings compete.", "A coupling's neighbours are the number of such pairs that an atom of its first site has, on average.", "With the same couplings, quantum spins S would have mean-field and Curie–Weiss temperatures (S + 1)/S times as large as these classical ones.", "For Cr, Mn, Fe and Ni, r²SCAN's couplings are about 1.2 to 2.2 times too strong (judging by Alaei et al., arXiv:2504.15764). Classical spins order too low, which partly hides that in the temperature.", "The remaining notes are on the crystal's structure and ground state.", "Without a U, the gap in r²SCAN+rVV10 of a compound with moments on an open d shell can be several times too narrow.", "r²SCAN+rVV10 can choose the wrong magnetic order, or give one to a crystal that really has none."], "values": {"neel_temperature_K": 7.2, "mean_field_temperature_K": 16, "curie_weiss_temperature_K": -18, "model_keeps_the_order": true, "magnon_bandwidth_meV": 1.6, "fastest_magnon_speed_km_per_s": 0.94, "slowest_magnon_speed_km_per_s": 0.31, "mean_spins_with_what_they_induce_μB": {"Mn": 5.0}, "chief_couplings": [{"pair": "Mn–Mn", "distance_Å": 4.74, "neighbours": 1, "spins": "opposed", "J_meV": -2.25}, {"pair": "Mn–Mn", "distance_Å": 5.64, "neighbours": 2, "spins": "opposed", "J_meV": -1.03}, {"pair": "Mn–Mn", "distance_Å": 5.73, "neighbours": 2, "spins": "parallel", "J_meV": -0.12}, {"pair": "Mn–Mn", "distance_Å": 5.85, "neighbours": 1, "spins": "opposed", "J_meV": -0.04}, {"pair": "Mn–Mn", "distance_Å": 8.94, "neighbours": 1, "spins": "opposed", "J_meV": -0.12}]}, "structure": {"cell": {"a": 8.369, "b": 10.937, "c": 9.347, "beta": 118.32}, "sites": [["Rb", "4e", 0.1247, 0.1785, 0.1326], ["Mn", "4e", 0.4178, 0.5985, 0.6817], ["H", "4e", 0.3808, 0.1093, 0.4828], ["H", "4e", 0.418, 0.2478, 0.5228], ["C", "4e", 0.0564, 0.5594, 0.9012], ["C", "4e", 0.1251, 0.6128, 0.7921], ["C", "4e", 0.1179, 0.0096, 0.6682], ["C", "4e", 0.1724, 0.5528, 0.0684], ["C", "4e", 0.2422, 0.0302, 0.8474], ["C", "4e", 0.3441, 0.6266, 0.1367], ["O", "4e", 0.0448, 0.6997, 0.7016], ["O", "4e", 0.2103, 0.5267, 0.4478], ["O", "4e", 0.2615, 0.5549, 0.7993], ["O", "4e", 0.3283, 0.7317, 0.0761], ["O", "4e", 0.3664, 0.1088, 0.8829], ["O", "4e", 0.3871, 0.1718, 0.559], ["O", "4e", 0.4899, 0.5845, 0.2482]], "relaxed_in": "r²SCAN+rVV10", "starting_structure": "a measured one from the Crystallography Open Database"}, "ground_state": {"method": "r²SCAN+rVV10", "program": "dft", "energy_above_hull_meV_per_atom": 123, "magnetic_order": "antiferromagnetic"}, "notes_on_the_results": {"notes": ["They are fitted to E = −Σ J e·e over pairs of unit vectors, so a positive J favours parallel spins. There are 11 couplings, out to 9.3 Å, which take in those of longer bonds. Of the couplings, 6 are too small to tell from none, and taken as none. The fit misses the energies by 0.02 meV per spin, where those energies span 4.5 meV per spin.", "All of one atom's couplings add up to: Mn +4.22 meV. In such a sum each counts as positive where it favours this order. In the model, parallel spins lie 4.5 meV per spin above this order, with the structure held.", "In the model this order is stable against every small turn, so no spiral, canting or other order lies lower."]}, "run_times": {"this_property": ["r²SCAN+rVV10 single point, 21 runs (spin-polarised): from 21 s (68 atoms, 16 k-points) to 57 s (136 atoms, 12 k-points) on 16 vCPUs (AMD EPYC), summing to 13 min.", "UppASD, classical Heisenberg Monte Carlo temperature scan with the model's ground state and spin waves (4 spins and 14 couplings per cell, supercells of some thousands of spins): 19 s on 16 vCPUs (AMD EPYC).", "Together these used 3.4 vCPU-hours."]}}